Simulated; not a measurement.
{"formula": "La2AuAl3", "space_group": "Fmmm", "property": "electric field gradients and quadrupole couplings", "method": {"name": "r²SCAN", "program": "dft", "known_error": "These runs use's own PAW data, which differ from the ground state's."}, "notes": ["The gradients are for atoms at rest. Vzz is the tensor's principal value of largest size. A coupling is the size of eQVzz/h, for the isotope's tabulated quadrupole moment Q (Stone, IAEA, INDC(NDS)-0833, 2021). A site's number counts its element's sites in the structure's order.", "Spin–orbit coupling is left out, which can move the gradients at and beside Au. In our tests it moved some heavy elements' by next to nothing, and Bi's in Bi₂Se₃ by over half."], "caution": "Some of these results are doubtful; see the notes after them.", "structure": {"cell": {"a": 8.244, "b": 9.142, "c": 15.848}, "sites": [["La", "8f", 0.25, 0.25, 0.25], ["La", "8g", 0.2407, 0, 0], ["Au", "8i", 0, 0, 0.1685], ["Al", "8i", 0, 0, 0.3347], ["Al", "16m", 0, 0.2481, 0.4163]], "relaxed_in": "r²SCAN", "starting_structure": "a calculated one from the Alexandria database"}, "values": {"sites": {"La1": {"Vzz_1e21_V_per_m2": 2.7, "asymmetry": 0.85, "isotope": "139La", "quadrupole_coupling_size_MHz": 13.4, "highest_NQR_line_MHz": 2.66}, "La2": {"Vzz_1e21_V_per_m2": 0.96, "asymmetry": 0.08, "isotope": "139La", "quadrupole_coupling_size_MHz": 4.78, "highest_NQR_line_MHz": 1.02}, "Au": {"Vzz_1e21_V_per_m2": 45.8, "asymmetry": 0.01, "Vzz_axis": "along a", "isotope": "197Au", "quadrupole_coupling_size_MHz": 605, "highest_NQR_line_MHz": 303}, "Al1": {"Vzz_1e21_V_per_m2": 1.74, "asymmetry": 0.08, "isotope": "27Al", "quadrupole_coupling_size_MHz": 6.17, "highest_NQR_line_MHz": 1.85}, "Al2": {"Vzz_1e21_V_per_m2": 2.24, "asymmetry": 0.11, "isotope": "27Al", "quadrupole_coupling_size_MHz": 7.95, "highest_NQR_line_MHz": 2.38}}}, "ground_state": {"method": "r²SCAN", "program": "dft", "energy_above_hull_meV_per_atom": 48, "magnetic_order": "none"}, "notes_on_the_results": {"notes": ["By Löwdin's projections in the DFT code, Au's d orbitals hold 9.56 electrons, and dxy + dx²−y² − (dxz + dyz)/2 − dz² is −0.06, with z along the axis of Vzz. These counts move charge from anions to cations, so they compare only between sites with like neighbours, and to about 0.03 electron. A positive imbalance makes Vzz more positive, but uneven p orbitals, which aren't counted, often outweigh it.", "The gradient at Au is less sure than the known error says. Those of linear gold(I) were 11 to 38% too small, and those of square-planar gold(III) up to 1.9 mm/s off, most of all where the measured one is near zero.", "At La1, La2, Al1 and Al2, a coarser mesh of k-points may change the gradient by up to a quarter, or by 0.04 × 10²¹ V/m² where it is small.", "Where the asymmetry is near 1, Vzz's sign and axis say little.", "The remaining notes are on the crystal's structure and ground state.", "Another structure of this formula, one from Alexandria in space group P6_3/mmc, lies 10 meV per atom below the crystal."]}, "run_times": {"this_property": ["r²SCAN single point with electric field gradients (12 atoms, 720 k-points): 55 s on 4 vCPUs (Intel Xeon).", "r²SCAN single point with electric field gradients on a coarser k-mesh as a check (12 atoms, 288 k-points): 30 s on 4 vCPUs (Intel Xeon).", "r²SCAN single point (12 atoms, 288 k-points): 38 s on 4 vCPUs (AMD EPYC).", "Together these used 8.2 vCPU-minutes."]}}